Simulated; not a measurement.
{"formula": "Ag2GeTeO6", "space_group": "R3", "property": "dielectric response", "method": {"name": "r²SCAN perturbation theory, at 0 K", "program": "dft", "known_error": "In our tests against measurements, in r²SCAN, electronic permittivities under 5, in transition metals' compounds, were typically 10% off (4 crystals), and static ones under 20 were 4% off (85, mostly measured at room temperature)."}, "notes": ["In our tests on crystals that have gaps under 1.5 eV and no Pb or Bi, the electronic permittivity was up to 40% off.", "The indices and the reflectance, at normal incidence, hold well below the gap and above the vibrations, and the polarisability is by Clausius and Mossotti's relation. A single permittivity is a mean over directions, and the single index and the reflectance follow from the mean electronic permittivity. The principal indices are listed lowest first, and the birefringence is their spread.", "Tensors have x along a and y in the plane of a and b, and a Born tensor is that of the atom at its site's listed position, with a row for each direction of the field. An element's sites are numbered in the structure's order.", "The listed frequencies are harmonic, at Γ and transverse, with each degenerate set given once. Stability away from Γ wasn't calculated.", "The static permittivity is for a cell that keeps its shape, so it leaves out any part from a piezoelectric strain.", "The values leave out spin–orbit coupling.", "The remaining notes are on the crystal's structure and ground state.", "r²SCAN puts Cu's and Ag's filled d levels too high, so such a compound's gap is typically 0.8 to 1.5 eV too narrow, and can close."], "caution": "Some of these results are doubtful; see the notes after them.", "structure": {"cell": {"a": 5.115, "c": 17.043}, "sites": [["Ag", "3a", 0, 0, 0], ["Ag", "3a", 0, 0, 0.2862], ["Ge", "3a", 0, 0, 0.4788], ["Te", "3a", 0, 0, 0.8062], ["O", "9b", 0.0096, 0.3891, 0.0786], ["O", "9b", 0.0504, 0.7169, 0.5388]], "relaxed_in": "r²SCAN", "starting_structure": "a calculated one, made by putting other elements into a structure from the Materials Project or the Crystallography Open Database and relaxing it with the learned potential PET-OMat"}, "values": {"static_permittivity": 10.9, "electronic_permittivity": 4.38, "ionic_permittivity": 6.57, "refractive_index": 2.09, "principal_refractive_indices": [2.088, 2.093, 2.093], "birefringence": 0.005, "reflectance_below_the_gap": 0.125, "electronic_polarisability_Å3_per_formula_unit": 16.3, "static_permittivity_tensor": [[11.7, 0, 0], [0, 11.7, 0], [0, 0, 9.51]], "electronic_permittivity_tensor": [[4.38, 0, 0], [0, 4.38, 0], [0, 0, 4.36]], "born_charges_e": [{"site": "Ag1", "mean": 1.43, "tensor": [[1.26, 0.01, 0], [-0.01, 1.26, 0], [0, 0, 1.77]]}, {"site": "Ag2", "mean": 1.44, "tensor": [[1.27, 0.04, 0], [-0.04, 1.27, 0], [0, 0, 1.78]]}, {"site": "Ge", "mean": 3.88, "tensor": [[4.42, -0.05, 0], [0.05, 4.42, 0], [0, 0, 2.79]]}, {"site": "Te", "mean": 4.8, "tensor": [[5.21, -0.09, 0], [0.09, 5.21, 0], [0, 0, 3.96]]}, {"site": "O1", "mean": -1.92, "tensor": [[-2.31, -0.44, 0.26], [-0.39, -1.77, -0.24], [0.32, -0.22, -1.67]]}, {"site": "O2", "mean": -1.93, "tensor": [[-2.27, 0.48, 0.05], [0.37, -1.76, 0.34], [0.14, 0.33, -1.77]]}], "infrared_active_frequencies_cm-1": [79, 82, 91, 124, 175, 225, 301, 311, 312, 339, 433, 514, 554, 570, 636, 651, 681, 682], "permittivity_that_each_adds": [0.62, 1.16, 0.0, 1.23, 0.0, 0.0, 0.0, 0.0, 1.41, 0.06, 0.44, 1.09, 0.32, 0.01, 0.15, 0.02, 0.04, 0.0], "other_optical_frequencies_cm-1": [], "highest_polar_longitudinal_frequency_cm-1": 699}, "ground_state": {"method": "r²SCAN", "program": "dft", "energy_above_hull_meV_per_atom": 0, "magnetic_order": "none"}, "notes_on_the_results": {"notes": ["The k-mesh may be coarse for the vibrations. It wasn't refined further, since a small error in their forces would change the static permittivity by under 4%.", "The least direct gap is only 0.85 eV in r²SCAN, whose gaps are usually too narrow, so the electronic permittivity and the figures that grow with it may be too large. In our tests r²SCAN's ε∞ was 7% above measurement in GaAs, but 29% in Cu₂O, whose band edge has d states.", "Of the 6.57 that the ions add to the mean permittivity, 1.41 comes from the vibration at 312 cm⁻¹ (kinetic energy 84% O and 12% Ge), 1.23 from that at 124 cm⁻¹ (54% Ag, 25% O and 14% Te) and 1.16 from that at 82 cm⁻¹ (71% Ag and 13% Te). The lowest vibration that adds 0.1 or more is at 79 cm⁻¹ (87% Ag), and adds 0.62. The polar vibrations' mean frequency, weighted by what each adds and taken over inverse squares, is 132 cm⁻¹.", "The lowest optical vibration's kinetic energy is 87% Ag, and the highest one's 100% O.", "The stiffness against its softest strain is too small, or too uncertain, to tell whether the structure is mechanically stable."]}, "run_times": {"this_property": ["r²SCAN DFPT Γ-point phonons, permittivity and Born charges with their ground state (10 atoms, 196 k-points, further k-points of its own for the field's response): 1.8 min on 4 vCPUs (AMD EPYC 9R45)."]}}